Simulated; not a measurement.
{"formula": "Tl2CdGeTe4", "space_group": "I-42m", "property": "Seebeck coefficient against doping and temperature", "of": {"carriers": "holes"}, "method": {"name": "Boltzmann equation at a constant relaxation time, on r²SCAN's bands with spin–orbit coupling and without rVV10", "program": "The DFT code and BoltzTraP2 26.3.1", "known_error": "In our tests on 18 doped crystals with gaps under 1 eV in r²SCAN, it missed 76 measured coefficients by 24 μV/K in the median, and nine in ten by under 100."}, "notes": ["BoltzTraP2 interpolated the bands from 184 k-points that symmetry leaves distinct, and misses further points near the edges by about 1 meV.", "Each mass is that of one parabolic band with as many holes and the same conductivity or Seebeck coefficient. Those are of the holes alone, and count the undoped crystal's own among them.", "The values without an axis are for grains of all orientations side by side.", "While one sign of carrier conducts, the coefficient depends on how the relaxation time changes with energy, and not on its length. The second set of values has scattering in proportion to the density of states, which in doped crystals missed measurements by more, nearly always falling short, and sometimes had the wrong sign.", "Doping only moves the Fermi level in the static crystal's bands, which is crude at 10²¹ per cm³. Phonon drag and polarons are left out, and whether the crystal can be so doped or so heated isn't calculated."], "caution": "Some of these results are doubtful; see the notes after them.", "structure": {"cell": {"a": 8.443, "c": 7.102}, "sites": [["Tl", "4c", 0, 0.5, 0], ["Cd", "2a", 0, 0, 0], ["Ge", "2b", 0, 0, 0.5], ["Te", "8i", 0.174, 0.174, 0.2753]], "relaxed_in": "r²SCAN+rVV10", "starting_structure": "a measured one from the Crystallography Open Database"}, "values": {"net_doping_per_cm3": [1e+18, 1e+19, 1e+20, 1e+21], "seebeck_coefficient_microvolt_per_K": {"300 K": [428, 234, 77, 39], "600 K": [74, 303, 140, 66], "900 K": [-98, 83, 191, 92]}, "seebeck_coefficient_with_scattering_by_density_of_states_microvolt_per_K": {"300 K": [381, 191, 43, -45], "600 K": [199, 259, 87, -39], "900 K": [51, 156, 123, -21]}, "seebeck_coefficient_by_axis_microvolt_per_K": {"a": {"300 K": [425, 232, 73, 27], "600 K": [147, 301, 133, 45], "900 K": [-46, 121, 179, 68]}, "c": {"300 K": [460, 266, 104, 71], "600 K": [-238, 317, 189, 120], "900 K": [-250, -70, 255, 150]}}, "conductivity_over_relaxation_time_1e18_per_ohm_m_s": {"300 K": [0.059, 0.58, 5.1, 26], "600 K": [0.13, 0.52, 4.6, 24], "900 K": [0.82, 0.87, 3.9, 22]}, "conductivity_over_relaxation_time_by_axis_1e18_per_ohm_m_s": {"a": {"300 K": [0.082, 0.81, 6.8, 29], "600 K": [0.16, 0.7, 6.0, 26], "900 K": [0.92, 1.0, 4.9, 23]}, "c": {"300 K": [0.013, 0.13, 1.6, 21], "600 K": [0.074, 0.17, 1.7, 20], "900 K": [0.62, 0.52, 1.8, 19]}}, "undoped_seebeck_coefficient_microvolt_per_K": {"300 K": -255, "600 K": -146, "900 K": -119}, "undoped_seebeck_coefficient_with_scattering_by_density_of_states_microvolt_per_K": {"300 K": -54, "600 K": 38, "900 K": 35}, "undoped_seebeck_coefficient_by_axis_microvolt_per_K": {"a": {"300 K": -102, "600 K": -63, "900 K": -68}, "c": {"300 K": -719, "600 K": -398, "900 K": -266}}, "undoped_conductivity_over_relaxation_time_1e18_per_ohm_m_s": {"300 K": 0.00092, "600 K": 0.13, "900 K": 0.83}, "undoped_conductivity_over_relaxation_time_by_axis_1e18_per_ohm_m_s": {"a": {"300 K": 0.001, "600 K": 0.14, "900 K": 0.92}, "c": {"300 K": 0.00068, "600 K": 0.095, "900 K": 0.64}}, "undoped_carriers_of_each_sign_per_cm3": {"300 K": 5700000000000000.0, "600 K": 9.8e+17, "900 K": 7.8e+18}, "fermi_level_below_the_valence_band_top_eV": {"300 K": [-0.07, 0.0, 0.12, 0.41], "600 K": [-0.16, -0.06, 0.09, 0.37], "900 K": [-0.17, -0.13, 0.05, 0.33]}, "conductivity_mass_in_electron_masses": {"300 K": [0.48, 0.48, 0.55, 1.1], "600 K": [0.55, 0.55, 0.61, 1.2], "900 K": [0.66, 0.67, 0.73, 1.3]}, "seebeck_mass_in_electron_masses": {"300 K": [0.6, 0.6, 0.57, 1.3], "600 K": [0.59, 0.59, 0.6, 1.1], "900 K": [0.65, 0.65, 0.68, 1.1]}, "highest_power_factor_over_relaxation_time_1e10_W_per_m_K2_s": {"300 K": 3.9, "600 K": 11, "900 K": 18}, "doping_at_that_power_factor_per_cm3": {"300 K": 1e+21, "600 K": 1e+21, "900 K": 1e+21}, "seebeck_coefficient_at_that_power_factor_microvolt_per_K": {"300 K": 39, "600 K": 66, "900 K": 92}, "with_a_coefficient_of_at_least_100_microvolt_per_K": {"highest_power_factor_over_relaxation_time_1e10_W_per_m_K2_s": {"300 K": 3.8, "600 K": 9.0, "900 K": 18}, "doping_at_that_power_factor_per_cm3": {"300 K": 3e+19, "600 K": 9e+19, "900 K": 7e+20}, "seebeck_coefficient_at_that_power_factor_microvolt_per_K": {"300 K": 149, "600 K": 150, "900 K": 100}}, "gap_of_these_bands_eV": 0.41}, "ground_state": {"method": "r²SCAN+rVV10", "program": "dft", "energy_above_hull_meV_per_atom": 0, "magnetic_order": "none"}, "notes_on_the_results": {"notes": ["The undoped crystal's own electrons and holes change the coefficient by 10 μV/K or more up to 10¹⁹ per cm³ at 600 K and up to 10¹⁹ at 900 K, and the second set's often at heavier doping and lower temperature too. Those values, of which some even have their sign reversed, hang on the gap, and on giving electrons and holes the same relaxation time. r²SCAN usually makes a gap too narrow. HSE06 gives these bands a gap of 0.59 eV.", "The bands have a gap of 0.41 eV, against a gap of 0.48 eV without spin–orbit coupling.", "Within 0.3 eV of their top, the valence bands have maxima at the zone-boundary point k = (1, 0, 0) (one valley). Here k is in the reciprocal axes of the conventional cell. Valleys with a barrier of under 15 meV between them count as one.", "The undoped values hang on the gap, and the coefficient above all on the assumption that electrons and holes have the same relaxation time. At 600 and 900 K the two sets disagree even in its sign, so the bands alone don't settle it. At 300 K they hold only for a perfect crystal, since a real one's defects can outnumber so few carriers.", "The highest power factor is sought among the dopings of 10¹⁷ to 10²¹ per cm³ that give the coefficient the carriers' own sign, and leave the Fermi level within 0.5 eV of the gap. At 300, 600 and 900 K it is still rising at one of those limits. At 300, 600 and 900 K its coefficient is under 100 μV/K in size, so the carriers' own conduction of heat would leave a poor thermoelectric.", "The remaining notes are on the crystal's structure and ground state.", "In r²SCAN+rVV10, a gap as narrow as this crystal's is often half the real one, or less."]}, "run_times": {"this_property": ["r²SCAN single point, 2 runs (8 atoms): 12 s (32 k-points) and 21 s (192 k-points) on 4 vCPUs (AMD EPYC).", "r²SCAN single point with band energies, 3 runs (8 atoms, 5×5×5 k-mesh): from 16 s (bands at 14 k-points) to 36 s (bands at 60 k-points) on 4 vCPUs (AMD EPYC), summing to 69 s.", "r²SCAN+SOC single point with band energies, 4 runs (8 atoms, 72 k-points): from 11 s (bands at 7 k-points) to 32 s (bands at 94 k-points) on 16 vCPUs (AMD EPYC), summing to 80 s.", "BoltzTraP2, band interpolation and Boltzmann transport (8 atoms, 12 bands, 184 irreducible k-points): 12 s on 4 vCPUs (AMD EPYC).", "BoltzTraP2, band interpolation and search for valleys (8 atoms, 12 bands, 184 irreducible k-points): 8 s on 4 vCPUs (AMD EPYC).", "Together these used 29 vCPU-minutes."]}}